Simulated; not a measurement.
{"formula": "Ca5Ga6O14", "space_group": "Cmc2_1", "property": "point defect", "of": {"defect": "interstitial Ga"}, "method": {"name": "r²SCAN supercell at one k-point, searched from several starting structures in PBEsol, relaxed in VASP, given its energies by single points in our DFT code, corrected for its size, and set against HSE06's band edges", "program": "VASP 6.6.1 for the supercells' structures, with our DFT code for their energies, our DFT code for the band edges and the permittivity, and pydefect 0.10.1 for the correction", "known_error": "This sort of defect wasn't checked systematically, but donors' levels deeper than 0.1 eV were 0.4 eV from measured ones on average, and anion vacancies' 0.6 eV; formation energies were 0.5 eV off for Schottky and Frenkel pairs, nearly all in halides, and a like calculation of neutral oxygen vacancies was 0.8 eV off. All those tests but the oxygen vacancies' had VASP's energies for the supercells, and not our DFT code's. The cells weren't relaxed again in our DFT code, which would usually change the energies only slightly. A capture's relaxation and emission peak are more sensitive to that."}, "notes": ["Charges from +3 to +1 were calculated, in a supercell of 100 atoms whose images lie 11.3 Å apart. There, at one mean-value k-point, away from Γ, VASP relaxed eight defect structures with PBEsol, and then, with r²SCAN, the best at each charge that the defect held. A relaxation stops, often at its first step in the second functional, once it is predicted to gain under 4 meV more in the first or 8 meV in the second, and that gain is counted. One that runs out of steps may have up to 50 meV left. The size correction (after Kumagai and Oba) uses a static permittivity of 7.8 to 11.8 by axis.", "The remaining notes are on the crystal's structure and ground state.", "The gap in r²SCAN is typically 20 to 30% too narrow, by our tests."], "caution": "Some of these results are doubtful; see the notes after them.", "values": {"host_band_gap_eV": 4.91, "stable_charges": [3, 1], "further_charges_may_be_stable": true, "transition_levels": [{"charges": "+3/+1", "above_valence_band_eV": 2.95, "below_conduction_band_eV": 1.96}], "formation_energy_with_fermi_level_at_valence_band_top_eV": {"+3": -6.71, "+2": -3.36, "+1": -0.81}, "formation_energy_with_fermi_level_in_mid_gap_eV": 0.65, "growth_for_these_energies": {"favours_the_defect": "most", "chemical_potentials_from_elements_at_0_K_eV": {"Ga": 0.0}, "in_equilibrium_with": ["elemental Ga"]}, "opposite_growth": {"chemical_potentials_from_elements_at_0_K_eV": {"Ga": -3.8}, "in_equilibrium_with": ["O₂ gas at 1000 K and 1 bar", "solid CaO from the Materials Project"], "adds_to_formation_energy_eV": 3.8}, "capture_of_a_carrier": {"charge_before": 1, "captures": "hole", "zero_phonon_line_eV": 2.54, "relaxation_energy_eV": 1.82, "mean_phonon_energy_meV": 38, "huang_rhys_factor": null, "classical_barrier_to_nonradiative_capture_eV": 0.07, "emission_peak_if_radiative_eV": null, "emission_width_at_300_K_eV": null}}, "structure": {"cell": {"a": 11.49, "b": 11.269, "c": 10.473}, "sites": [["Ca", "4a", 0, 0.0268, 0], ["Ca", "8b", 0.1427, 0.316, 0.0452], ["Ca", "8b", 0.1586, 0.3999, 0.4974], ["Ga", "4a", 0, 0.1997, 0.3049], ["Ga", "4a", 0, 0.4997, 0.2799], ["Ga", "8b", 0.1437, 0.1453, 0.7371], ["Ga", "8b", 0.244, 0.097, 0.2687], ["O", "4a", 0, 0.1129, 0.6723], ["O", "4a", 0, 0.2005, 0.1314], ["O", "4a", 0, 0.3534, 0.3672], ["O", "4a", 0, 0.4884, 0.1082], ["O", "8b", 0.1253, 0.1245, 0.3794], ["O", "8b", 0.1263, 0.4342, 0.8665], ["O", "8b", 0.1608, 0.1494, 0.9096], ["O", "8b", 0.2138, 0.2781, 0.6626], ["O", "8b", 0.2346, 0.028, 0.654]], "relaxed_in": "r²SCAN", "starting_structure": "a calculated one from the Materials Project"}, "ground_state": {"method": "r²SCAN", "program": "our DFT code", "energy_above_hull_meV_per_atom": 2, "magnetic_order": "none"}, "notes_on_the_results": {"notes": ["Aligned by the mean electrostatic potential, HSE06's valence-band top lies 0.76 eV below r²SCAN's, and its conduction-band bottom 0.34 eV above r²SCAN's, whose gap is 3.81 eV with the supercell's settings. Unless it is said below, a deep level stays put while those edges move, so its depth changes by that edge's shift.", "The formation energies and levels are from single points in our DFT code with r²SCAN, at the same k-point, on the structures that VASP relaxed: the perfect cell's and the defect's at charges of +3, +2 and +1. The elements' energies are our DFT code's too, as the chemical potentials are. The structures, the spins, the orbitals that decide which states count, the band masses and the relaxation that follows a capture are VASP's. So are r²SCAN's own gap and band edges above, and the energy by which the perfect crystal traps a carrier, which therefore compares only roughly with the energies here.", "The level (+3/+1) takes more than one electron at once (negative U), and there the charge +2 lies 0.41 eV higher.", "At a charge of +3, it has 4 O at 1.81 to 1.87 Å, and 2 Ga atoms have moved 1.0 to 1.2 Å away from it. At a charge of +1, it has 1 O at 1.95 Å.", "These energies put the crystal 2 meV per atom above its competing phases of other formulas, which is within the functional's error, so it is taken as level with them, which narrows the chemical potentials' range or fixes them.", "At a charge of +1 the defect can capture a hole from the valence-band top, which frees 2.54 eV. The atoms then move, by 18.0 amu^½ Å in mass-weighted distance, and give 1.82 eV to phonons, so the emission peaks at 0.72 eV. Of that relaxation, 0.54 eV is the correction for the cell's size, mostly for the ions' polarisation beyond it. The motion and its forces are only those within the cell. By the forces that set off that motion, the phonons' mean energy is 38 meV, and so the Huang–Rhys factor is 47. That makes the band 0.62 eV wide at half its height in the cold, and 0.78 eV at 300 K. The two states' parabolas cross 0.07 eV up, which is the classical barrier to capture without light. Any error in HSE06's gap passes into these energies. This capture is at the level (+2/+1), 2.54 eV above the valence-band top and 2.37 eV below the conduction-band bottom. That isn't among the levels above, since the state at a charge of +2 misses being stable by 0.41 eV where it comes nearest. In that state, with one unpaired electron and 42% of the atoms' spin on one Ga, it has 4 O at 1.92 to 2.04 Å, and 2 Ga atoms have moved 0.9 to 1.1 Å away from it. Stiff modes rule the phonons' mean energy, and far softer ones the atoms' motion, so that Huang–Rhys factor can't be trusted. By these energies so much of what the capture frees goes to phonons that it would hardly give light, so its peak and width are only for information. The hole is taken from its band's edge, though by this method it first traps itself in this crystal, by 1.09 eV, which would lower the zero-phonon line by as much. In our tests in GaN, this method's emission peaks were 0.15 to 0.9 eV too low.", "No run was made at a negative charge, since the search stops where PBEsol shows no level of the defect's own for more electrons, so such a state isn't ruled out. No search was made for a distortion that traps its electron on the host's atoms, and one so light is taken to stay free.", "No charge more negative than +1 was calculated. The defect may rearrange again to take more carriers, so which of those are stable isn't known.", "These numbers aren't settled, and are only for information. With the Fermi level at the valence-band top, the formation energy came out at 4.05 eV at a charge of 0. Counted from the valence-band top, the runs put the level (+1/0) at 4.86 eV.", "O₂ is taken as no richer than at 1000 K and 1 bar, and all else is at 0 K. With the Fermi level less than 2.24 eV above the valence-band top its energy is below zero, so it would form until it had pushed the Fermi level back.", "The size correction reaches 1.6 eV, so the energy at a charge of +3 is less sure. Each charge's spin was chosen in PBEsol, at a k-point that splits degenerate levels, so a higher one may be the true one. Only its likeliest places were calculated, so a lower one may have been missed. Only the nearest neighbours are listed, so longer bonds may be left out. HSE06 often makes so wide a gap too narrow, by a few tenths of an eV or, in the widest, by over 2 eV, so levels may lie further from one edge or both than is given, and one just inside the true gap may be missed. The edges' error also passes into the formation energies of charged states, and of those with a shallow or localised carrier."]}, "run_times": {"this_property": ["Our DFT code, r²SCAN single point, 5 runs: from 30 s (50 atoms, 16 k-points) to 3.1 min (101 atoms, 1 k-point, spin-polarised, charged cell) on 4 vCPUs, summing to 8.2 min.", "Our DFT code, HSE06 single point with band energies (50 atoms, 8 k-points, bands at 1 k-point): 5.7 min on 16 vCPUs (AMD EPYC).", "Our DFT code, r²SCAN single point with band energies (50 atoms, 32 k-points, bands at 4 k-points): 14 s on 16 vCPUs (AMD EPYC).", "Our DFT code, r²SCAN DFPT Γ-point phonons, permittivity and Born charges with their ground state (50 atoms, 16 k-points, further k-points of its own for the field's response): 5.0 min on 16 vCPUs (AMD EPYC).", "pydefect, finite-size charge corrections, 13 runs: 2 to 3 s each on 4 vCPUs, summing to 27 s.", "Its runs, timed or not, include those on the perfect crystal, and any on an element, but not those behind its hull of competing phases."]}}